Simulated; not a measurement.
{"material": "amorphous SiO₂/largely crystalline HfO₂ with an oxide layer of 50% La and 50% Sc", "family": "dipole layers between amorphous silica and largely crystalline hafnia", "design": {"dopant": "La", "codopant": "Sc", "share": 50}, "added_cations_1e14_per_cm2": {"La": 3.63, "Sc": 3.63}, "method": "Learned potentials made this structure. NEP89 quenched the two films, and PET-MAD relaxed them, and then, with every mass set to 25 u, melted the middle of the stack at 5000 K, held it at 3200 K for 4.5 ps, cooled it to 1400 K in 9 ps and then to 100 K, and relaxed it. r²SCAN at 500 eV (PAW, Γ point, dipole correction) then relaxed it for up to 12 steps, towards 0.12 eV/Å. Atoms tagged 0 stayed where the potentials put them, and those tagged 2 moved as one body. The undoped stacks' and crystalline oxides' values were calculated beforehand in the DFT code, with the same PAW files. A threshold shift is the vacuum step of a blank, which is the same stack with a layer of HfO₂, less this stack's.", "check_against_measurements": "This method missed its check: for six elements, differences between mean shifts were 0.32 V off, where 0.25 was allowed and predicting no change gives 0.44. That supports a large change's direction, and not its size. The other quantities are unchecked. Measured with Sc alone, in other stacks: −0.05 V for a whole film of its oxide, with fixed charge taken out (Adachi et al., ECS Transactions 11(4), 157, 2007).", "limits": "There is no silicon channel, gate metal or fixed charge, and the layer was put at the interface by hand. The potentials have no explicit long-range electrostatics. PET-MAD's energies favour large dipoles more than r²SCAN's do, so it probably exaggerates differences between layers. The slab's free faces can set its gap. The melt's height is fixed by an assumed volume for each oxide, which the added thickness mostly repeats.", "note": "This is one small glass. Its step scatters from glass to glass by 0.6 to 1.2 V, depending on the layer, so only the mean of many is a prediction. A state's shares are as the DFT code divides it among the atoms, and another division would give other shares.", "zero_of_the_shifts": "The blank only adds HfO₂ to HfO₂, which should shift nothing, yet its vacuum step lies 0.26 ± 0.05 V from that of the stack with no layer, for an unknown cause. So the zero of these shifts is unsure by about that much, and those from the blank were mostly more negative than the measured ones.", "threshold_shift_of_all_cells_V": {"mean": -0.437, "standard_error": 0.065, "cells": 128, "mean_from_the_stack_with_no_layer": -0.172}, "r2SCAN": {"vacuum_step_hafnia_less_silica_eV": -1.351, "slab_gap_eV": 4.166, "highest_filled_state_shares": {"O": 0.93, "Si": 0.01, "Hf": 0.02, "La": 0.03, "Sc": 0.01}, "lowest_empty_state_shares": {"O": 0.37, "Si": 0.0, "Hf": 0.53, "La": 0.03, "Sc": 0.06}, "threshold_shift_V": -0.037, "largest_force_left_eV_per_angstrom": 0.252, "dopants": {"La": {"effective_coordination_number": 5.54, "oxygen_bond_angstrom": 2.423, "share_of_its_oxygens_on_Si": 0.32, "share_of_its_oxygens_on_Hf": 0.73}, "Sc": {"effective_coordination_number": 5.42, "oxygen_bond_angstrom": 2.104, "share_of_its_oxygens_on_Si": 0.26, "share_of_its_oxygens_on_Hf": 0.83}}, "Si_O_Si_bridges": 43, "oxygens_on_one_Si": 10, "O_O_bonds": 0}, "structure_from_the_learned_potentials": {"cell_angstrom": [10.5, 10.5, 29.0], "elements": "O O O Si O O Si Si O O O O O O Si O O Si Si O O O Si O O Si Si Si Si O O O Si Si O O O O O O O O O Si O Si O O O O O O Si Si Si O Si O Si O Si O O Si O Si Si O O O O O O O Hf O O O Hf O O O Hf O O O O Hf Hf Hf O Hf Hf Hf O Hf Hf O Hf O Hf Hf O O O Hf Hf O O O O O Hf O O O Hf O O O Hf Hf O Hf O Hf Hf O O O O O O O O O Hf O O O O O O O O O O O La La O La O O Sc Sc Sc O O O O La Sc O", "tags": "00101011101100111000011000001111010101111000110011001100011111110000110021212221121112122211212111211121221221111212221222212111111222112222121211111111111111111111", "positions_angstrom": [[1.993, 1.491, 8.848], [4.124, 2.274, 7.451], [0.245, 9.389, 12.508], [9.264, 4.665, 5.927], [8.653, 9.226, 10.159], [5.684, 2.677, 5.42], [4.667, 10.07, 9.533], [2.626, 3.529, 13.268], [8.157, 1.209, 10.151], [8.797, 4.752, 7.481], [6.506, 8.22, 11.621], [1.072, 5.795, 9.777], [2.145, 7.383, 7.911], [10.11, 0.345, 8.603], [6.545, 5.621, 10.312], [7.525, 6.822, 9.728], [3.58, 3.28, 9.808], [0.971, 0.713, 7.841], [4.201, 2.12, 5.845], [4.209, 0.537, 5.483], [8.827, 8.846, 5.936], [1.418, 2.763, 14.072], [8.651, 0.005, 9.171], [0.707, 1.694, 6.558], [6.186, 9.282, 5.916], [2.077, 8.446, 6.678], [9.853, 7.606, 6.246], [4.667, 9.713, 6.304], [4.148, 2.206, 10.904], [4.25, 7.641, 12.691], [7.08, 5.204, 11.759], [6.563, 4.537, 9.108], [0.854, 7.152, 8.876], [9.554, 3.158, 11.133], [7.365, 2.613, 7.55], [5.78, 2.268, 11.058], [4.688, 10.034, 7.892], [4.219, 8.658, 10.198], [2.44, 6.902, 14.432], [0.661, 8.337, 9.983], [3.824, 0.72, 10.315], [10.065, 7.369, 7.873], [2.804, 2.816, 5.272], [7.881, 3.848, 8.468], [3.537, 2.464, 12.38], [6.805, 0.978, 11.057], [1.689, 9.894, 7.283], [1.978, 3.761, 7.549], [0.22, 2.105, 11.266], [5.06, 6.255, 10.541], [3.549, 8.567, 6.003], [7.71, 10.076, 7.94], [3.761, 7.837, 14.203], [1.025, 5.467, 11.393], [2.926, 2.761, 8.418], [8.186, 3.61, 5.254], [1.425, 3.113, 6.164], [6.151, 10.346, 10.081], [7.88, 7.972, 10.804], [9.1, 7.488, 11.781], [4.985, 7.705, 11.269], [8.582, 2.935, 12.46], [7.108, 0.56, 12.559], [0.093, 8.186, 11.484], [9.304, 6.249, 5.51], [7.235, 2.443, 5.928], [7.643, 9.903, 6.329], [7.726, 0.898, 5.638], [8.904, 3.547, 9.692], [2.173, 4.626, 12.125], [0.268, 4.088, 5.593], [0.856, 7.983, 5.695], [8.334, 4.853, 23.694], [9.808, 8.46, 19.961], [1.79, 3.1, 23.318], [4.226, 9.803, 17.795], [8.332, 1.353, 23.69], [0.318, 10.101, 21.932], [9.705, 8.35, 22.219], [7.286, 1.409, 18.416], [4.004, 8.287, 20.154], [0.316, 3.102, 21.931], [8.427, 5.176, 16.229], [3.562, 9.423, 14.526], [9.522, 4.729, 19.989], [3.041, 10.108, 21.735], [1.784, 1.127, 19.989], [1.79, 10.101, 23.32], [1.791, 6.599, 23.314], [7.041, 6.6, 23.322], [4.311, 1.478, 19.58], [2.613, 2.947, 19.602], [4.456, 8.353, 22.216], [3.26, 10.098, 19.584], [3.085, 8.353, 23.686], [0.076, 10.408, 19.695], [0.384, 4.837, 18.368], [7.17, 8.69, 17.952], [7.037, 3.1, 23.318], [7.631, 4.026, 14.802], [8.286, 3.024, 19.349], [8.231, 10.208, 16.769], [0.642, 1.352, 23.746], [9.298, 8.626, 16.138], [3.085, 4.85, 23.684], [9.704, 1.351, 22.219], [2.563, 10.15, 16.054], [5.893, 8.354, 23.746], [5.566, 3.1, 21.928], [9.553, 1.552, 20.139], [9.547, 6.402, 17.719], [1.612, 6.62, 18.315], [5.4, 1.243, 17.666], [3.043, 6.602, 21.73], [6.849, 4.421, 19.353], [5.569, 6.602, 21.932], [4.452, 1.35, 22.218], [0.644, 4.854, 23.744], [1.337, 3.031, 18.061], [8.292, 10.101, 21.735], [7.04, 10.101, 23.318], [9.702, 4.851, 22.219], [8.335, 8.351, 23.692], [5.386, 4.758, 17.986], [0.644, 8.348, 23.745], [3.09, 6.402, 19.662], [2.717, 6.29, 16.425], [9.862, 10.345, 17.91], [3.442, 4.506, 17.31], [1.739, 4.748, 19.957], [3.322, 1.47, 16.595], [8.291, 6.601, 21.736], [0.319, 6.6, 21.924], [5.892, 4.851, 23.743], [9.108, 3.774, 17.587], [1.634, 9.376, 18.791], [4.456, 4.851, 22.214], [5.89, 1.35, 23.745], [3.038, 3.096, 21.731], [3.083, 1.352, 23.694], [4.281, 4.758, 19.926], [8.288, 3.104, 21.734], [6.792, 5.953, 17.096], [5.571, 10.102, 21.926], [0.971, 6.929, 12.122], [4.35, 6.74, 18.022], [8.564, 0.92, 15.18], [1.72, 8.233, 16.437], [10.311, 1.122, 13.374], [0.216, 7.915, 14.483], [1.122, 5.06, 16.291], [7.943, 6.814, 19.373], [0.966, 0.012, 15.112], [4.628, 7.299, 15.491], [0.128, 8.204, 17.762], [8.425, 4.897, 13.105], [5.465, 8.278, 17.125], [9.227, 6.068, 14.613], [6.2, 0.117, 16.203], [10.101, 4.703, 11.662], [5.672, 3.069, 16.978], [6.709, 1.903, 14.365], [2.301, 3.229, 16.066], [3.448, 4.085, 14.549]]}, "structure_after_r2SCAN": {"cell_angstrom": [10.5, 10.5, 29.0], "elements": "O O O Si O O Si Si O O O O O O Si O O Si Si O O O Si O O Si Si Si Si O O O Si Si O O O O O O O O O Si O Si O O O O O O Si Si Si O Si O Si O Si O O Si O Si Si O O O O O O O Hf O O O Hf O O O Hf O O O O Hf Hf Hf O Hf Hf Hf O Hf Hf O Hf O Hf Hf O O O Hf Hf O O O O O Hf O O O Hf O O O Hf Hf O Hf O Hf Hf O O O O O O O O O Hf O O O O O O O O O O O La La O La O O Sc Sc Sc O O O O La Sc O", "tags": "00101011101100111000011000001111010101111000110011001100011111110000110021212221121112122211212111211121221221111212221222212111111222112222121211111111111111111111", "positions_angstrom": [[1.993, 1.491, 8.848], [4.124, 2.274, 7.451], [0.055, 9.425, 12.406], [9.264, 4.665, 5.927], [8.643, 9.223, 10.15], [5.684, 2.677, 5.42], [4.616, 10.156, 9.522], [2.644, 3.656, 13.305], [8.16, 1.221, 10.114], [8.797, 4.752, 7.481], [6.388, 8.203, 11.472], [1.069, 5.796, 9.767], [2.145, 7.383, 7.911], [10.11, 0.345, 8.603], [6.465, 5.671, 10.123], [7.483, 6.861, 9.575], [3.572, 3.326, 9.802], [0.971, 0.713, 7.841], [4.201, 2.12, 5.845], [4.209, 0.537, 5.483], [8.827, 8.846, 5.936], [1.52, 2.704, 13.996], [8.652, 0.009, 9.156], [0.707, 1.694, 6.558], [6.186, 9.282, 5.916], [2.077, 8.446, 6.678], [9.853, 7.606, 6.246], [4.667, 9.713, 6.304], [4.194, 2.316, 10.926], [4.127, 7.407, 12.433], [6.924, 5.264, 11.594], [6.524, 4.537, 8.988], [0.854, 7.152, 8.876], [9.548, 3.185, 11.115], [7.365, 2.613, 7.55], [5.827, 2.324, 11.029], [4.688, 10.034, 7.892], [4.093, 8.758, 10.142], [2.3, 6.819, 14.173], [0.638, 8.368, 9.934], [3.832, 0.818, 10.376], [10.065, 7.369, 7.873], [2.804, 2.816, 5.272], [7.881, 3.848, 8.468], [3.699, 2.705, 12.438], [6.803, 0.997, 11.004], [1.689, 9.894, 7.283], [1.978, 3.761, 7.549], [0.227, 2.152, 11.23], [4.98, 6.323, 10.2], [3.549, 8.567, 6.003], [7.71, 10.076, 7.94], [3.631, 7.736, 13.91], [0.974, 5.51, 11.384], [2.926, 2.761, 8.418], [8.186, 3.61, 5.254], [1.425, 3.113, 6.164], [6.118, 10.39, 10.03], [7.79, 7.966, 10.706], [8.985, 7.446, 11.7], [4.879, 7.69, 11.059], [8.546, 2.957, 12.407], [7.102, 0.51, 12.479], [-0.052, 8.221, 11.376], [9.304, 6.249, 5.51], [7.235, 2.443, 5.928], [7.643, 9.903, 6.329], [7.726, 0.898, 5.638], [8.878, 3.572, 9.696], [2.125, 4.704, 12.159], [0.268, 4.088, 5.593], [0.856, 7.983, 5.695], [8.284, 4.698, 23.397], [9.715, 8.292, 19.682], [1.74, 2.945, 23.021], [4.142, 9.562, 17.452], [8.282, 1.199, 23.392], [0.268, 9.946, 21.635], [9.654, 8.196, 21.922], [7.271, 1.211, 18.11], [4.059, 8.079, 19.819], [0.266, 2.948, 21.634], [8.252, 5.129, 16.054], [3.365, 9.324, 14.117], [9.414, 4.565, 19.728], [2.991, 9.953, 21.438], [1.798, 0.93, 19.574], [1.74, 9.946, 23.023], [1.74, 6.445, 23.016], [6.991, 6.446, 23.024], [4.326, 1.267, 19.319], [2.567, 2.849, 19.248], [4.406, 8.198, 21.919], [3.257, 9.904, 19.287], [3.034, 8.198, 23.389], [0.09, 10.27, 19.419], [0.253, 4.688, 18.143], [7.013, 8.597, 17.748], [6.987, 2.946, 23.021], [7.371, 4.108, 14.595], [8.233, 2.84, 19.079], [8.148, 10.152, 16.612], [0.592, 1.197, 23.449], [9.151, 8.519, 15.977], [3.035, 4.696, 23.387], [9.654, 1.196, 21.922], [2.555, 9.946, 15.796], [5.843, 8.2, 23.449], [5.516, 2.945, 21.631], [9.517, 1.39, 19.852], [9.418, 6.276, 17.491], [1.471, 6.42, 18.032], [5.319, 1.079, 17.386], [2.993, 6.448, 21.433], [6.726, 4.14, 19.106], [5.519, 6.448, 21.635], [4.402, 1.196, 21.921], [0.593, 4.699, 23.447], [1.038, 2.794, 17.874], [8.242, 9.947, 21.438], [6.99, 9.946, 23.021], [9.652, 4.697, 21.922], [8.285, 8.196, 23.395], [5.273, 4.496, 17.81], [0.594, 8.194, 23.448], [2.961, 6.272, 19.37], [2.588, 6.043, 16.024], [9.887, 10.187, 17.651], [3.322, 3.8, 17.538], [1.656, 4.597, 19.695], [3.308, 1.268, 16.355], [8.241, 6.446, 21.439], [0.269, 6.446, 21.627], [5.842, 4.696, 23.446], [8.946, 3.669, 17.305], [1.612, 9.03, 18.696], [4.405, 4.696, 21.917], [5.84, 1.196, 23.448], [2.988, 2.942, 21.434], [3.033, 1.198, 23.397], [4.249, 4.733, 19.737], [8.238, 2.95, 21.437], [6.599, 5.902, 16.971], [5.521, 9.947, 21.628], [0.853, 6.99, 12.044], [4.091, 6.36, 17.582], [8.563, 0.906, 15.081], [1.642, 8.07, 16.188], [10.289, 1.121, 13.308], [0.035, 7.911, 14.319], [1.04, 4.809, 16.12], [7.84, 6.751, 19.144], [0.91, -0.014, 15.036], [4.556, 7.257, 15.164], [0.069, 8.036, 17.568], [8.264, 4.93, 12.956], [5.389, 7.92, 16.905], [9.146, 5.985, 14.479], [6.155, 0.062, 15.906], [10.062, 4.731, 11.635], [5.663, 2.899, 16.672], [6.672, 1.88, 14.26], [2.104, 2.932, 16.048], [3.279, 4.318, 14.683]]}, "run_times": ["melt and quench of 2 cells with the learned potential PET-MAD, 64 runs (164 atoms): 2,180 to 5,998 s each on 4 vCPUs (AMD EPYC, Intel Xeon).", "r²SCAN relaxation, 128 runs (164 atoms): 141 to 934 s each on 16 vCPUs (AMD EPYC, Intel Xeon).", "HSE06 single point, 4 runs (164 atoms): 595 to 769 s each on 16 vCPUs (AMD EPYC, Intel Xeon)."]}